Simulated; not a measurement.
{"formula": "Ag4I2BrCl", "space_group": "I-42m", "property": "orbital make-up of the electronic states", "method": {"name": "r²SCAN+rVV10, with Löwdin's projections of the states", "program": "our DFT code", "known_error": "In our tests on 61 crystals, our DFT code and VASP agreed within 0.05 eV on a centre and 1 point on a share nine times in ten, but another choice of orbitals often changes a share by 10 to 60% of itself, and typically moves a centre by 0.1 eV, or by 0.3 for an early metal's d and 0.7 for a metal's p."}, "notes": ["Our DFT code projects the states on free atoms' orbitals, made orthogonal by Löwdin's method, and our own script averages over energy, so counts and shares are approximate.", "A shell's centre is the mean energy of the middle 80% of its filled states, over all its element's atoms, and its marks are the means around their 10% and 90% points. Its count includes its share of the bonds, so a formally empty shell has one too.", "Energies are from the valence-band top, and states are counted down to −12 eV, or −17 for I 5p, Br 4p and Cl 3p. A shell may have gaps between its marks, so its centre is a mean and needn't be a level. Weight in a distant band can pull a mark far out, and the centre too.", "The shares of the highest filled and the lowest empty state are means over any states that are degenerate with them. Those within 0.3 eV can differ, since a flatter band nearby can outweigh that state.", "These states are calculated without spin–orbit coupling, which would split Br 4p and I 5p.", "The remaining notes are on the crystal's structure and ground state.", "r²SCAN+rVV10 puts Cu's and Ag's filled d levels too high, so such a compound's gap is typically 1 to 2 eV too narrow, and can close.", "With spin–orbit coupling a gap in r²SCAN+rVV10 is usually too narrow, so it needn't be nearer the real one than the gap without."], "caution": "Some of these results are doubtful; see the notes after them.", "structure": {"cell": {"a": 7.102, "c": 8.903}, "sites": [["Ag", "8i", 0.2439, 0.2439, 0.3957], ["I", "4d", 0, 0.5, 0.25], ["Br", "2a", 0, 0, 0], ["Cl", "2b", 0, 0, 0.5]], "relaxed_in": "r²SCAN+rVV10", "starting_structure": "a calculated one from the Alexandria database"}, "values": {"filled_shells": {"Ag 4d": {"electrons_per_atom": 9.9, "centre_eV": -2.62, "lower_mark_eV": -4.0, "upper_mark_eV": -1.1}, "I 5p": {"electrons_per_atom": 5.4, "centre_eV": -2.39, "lower_mark_eV": -4.1, "upper_mark_eV": -0.4}, "Br 4p": {"electrons_per_atom": 5.6, "centre_eV": -2.67, "lower_mark_eV": -4.3, "upper_mark_eV": -0.4}, "Cl 3p": {"electrons_per_atom": 5.6, "centre_eV": -3.28, "lower_mark_eV": -4.6, "upper_mark_eV": -0.7}}, "shares_within_0.3_eV_of_the_valence_band_top_percent": {"Ag 4d": 37, "I 5p": 34, "Br 4p": 17, "Cl 3p": 10, "the rest": 2}, "shares_within_0.3_eV_of_the_conduction_band_bottom_percent": {"I 5p": 3, "Br 4p": 1, "Ag 4d": 1, "Cl 3p": 1, "the rest": 94}, "shares_of_the_highest_filled_state_percent": {"I 5p": 37, "Ag 4d": 33, "Br 4p": 16, "Cl 3p": 12, "the rest": 1}, "shares_of_the_lowest_empty_state_percent": {"Ag 4d": 1, "the rest": 99}}, "ground_state": {"method": "r²SCAN+rVV10", "program": "our DFT code", "energy_above_hull_meV_per_atom": 51, "magnetic_order": "none"}, "notes_on_the_results": {"notes": ["The rest of the states lies in shells that aren't named, such as most elements' outer s, or in no orbital, as between the atoms. At the conduction-band bottom it is so large that the named shells are a poor description. Most metals' empty p shells aren't projected on, so their neighbours' counts and shares take in part of that weight.", "The remaining notes are on the crystal's structure and ground state.", "The crystal's relaxation moved far from the starting structure."]}, "run_times": {"this_property": ["Our DFT code, r²SCAN+rVV10 single point with density of states (8 atoms, 5×5×5 k-mesh, 11×11×11 k-mesh for the density of states): 17 s on 16 vCPUs (AMD EPYC)."]}}